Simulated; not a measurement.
{"material": "amorphous SiO₂/largely crystalline HfO₂ with an oxide layer of 75% Li and 25% Pb", "family": "dipole layers between amorphous silica and largely crystalline hafnia", "design": {"dopant": "Li", "codopant": "Pb", "share": 25}, "added_cations_1e14_per_cm2": {"Li": 5.44, "Pb": 1.81}, "method": "Learned potentials made this structure. NEP89 quenched the two films, and PET-MAD relaxed them, and then, with every mass set to 25 u, melted the middle of the stack at 5000 K, held it at 3200 K for 4.5 ps, cooled it to 1400 K in 9 ps and then to 100 K, and relaxed it. r²SCAN at 500 eV (PAW, Γ point, dipole correction) then relaxed it for up to 12 steps, towards 0.12 eV/Å. Atoms tagged 0 stayed where the potentials put them, and those tagged 2 moved as one body. The undoped stacks' and crystalline oxides' values were calculated beforehand in the DFT code, with the same PAW files. A threshold shift is the vacuum step of a blank, which is the same stack with a layer of HfO₂, less this stack's.", "check_against_measurements": "This method missed its check: for six elements, differences between mean shifts were 0.32 V off, where 0.25 was allowed and predicting no change gives 0.44. That supports a large change's direction, and not its size. The other quantities are unchecked. No measured shift was compared for Li. No measured shift was compared for Pb.", "limits": "There is no silicon channel, gate metal or fixed charge, and the layer was put at the interface by hand. The potentials have no explicit long-range electrostatics. PET-MAD's energies favour large dipoles more than r²SCAN's do, so it probably exaggerates differences between layers. The slab's free faces can set its gap. The melt's height is fixed by an assumed volume for each oxide, which the added thickness mostly repeats.", "note": "This is one small glass. Its step scatters from glass to glass by 0.6 to 1.2 V, depending on the layer, so only the mean of many is a prediction. A state's shares are as the DFT code divides it among the atoms, and another division would give other shares.", "zero_of_the_shifts": "The blank only adds HfO₂ to HfO₂, which should shift nothing, yet its vacuum step lies 0.26 ± 0.05 V from that of the stack with no layer, for an unknown cause. So the zero of these shifts is unsure by about that much, and those from the blank were mostly more negative than the measured ones.", "threshold_shift_of_all_cells_V": {"mean": -0.996, "standard_error": 0.079, "cells": 126, "mean_from_the_stack_with_no_layer": -0.726}, "r2SCAN": {"vacuum_step_hafnia_less_silica_eV": -1.613, "slab_gap_eV": 3.568, "highest_filled_state_shares": {"O": 0.9, "Si": 0.04, "Hf": 0.0, "Li": 0.01, "Pb": 0.04}, "lowest_empty_state_shares": {"O": 0.4, "Si": 0.0, "Hf": 0.6, "Li": 0.0, "Pb": 0.0}, "threshold_shift_V": 0.317, "largest_force_left_eV_per_angstrom": 0.115, "dopants": {"Li": {"effective_coordination_number": 2.53, "oxygen_bond_angstrom": 1.918, "share_of_its_oxygens_on_Si": 0.56, "share_of_its_oxygens_on_Hf": 0.62}, "Pb": {"effective_coordination_number": 3.69, "oxygen_bond_angstrom": 2.351, "share_of_its_oxygens_on_Si": 0.5, "share_of_its_oxygens_on_Hf": 0.62}}, "Si_O_Si_bridges": 42, "oxygens_on_one_Si": 12, "O_O_bonds": 0}, "structure_from_the_learned_potentials": {"cell_angstrom": [10.5, 10.5, 28.0], "elements": "O O Si O O O O Si O O O Si O O O Si O Si Si O O O O O O O Si O Si Si O O O Si O O Si O Si O Si O O O O Si O O Si O Si O O O O Si O O Si O O Si Si O O Si Si O Si Si O O O O Hf O O O O O O O O O Hf Hf O Hf Hf O O Hf O Hf O O O Hf O Hf Hf O O O O O O Hf Hf O O O Hf Hf O O Hf O Hf O O Hf O O O Hf O O O O Hf Hf O Hf O O O Hf O O O O Hf Hf Li Li O O O Li Li Pb O Li Li O Pb", "tags": "1000100110000110010010110010011010101111100110011111001110000100111100112212111222122212111221121121212122212211121212112222122111122211211121211111111111111", "positions_angstrom": [[6.506, 9.259, 9.858], [10.329, 9.98, 5.459], [3.38, 1.358, 6.162], [6.757, 5.049, 8.356], [1.236, 0.845, 11.825], [6.169, 8.656, 5.659], [4.841, 9.188, 7.841], [3.902, 9.76, 11.984], [0.44, 3.987, 13.838], [3.032, 5.545, 5.234], [8.821, 7.913, 5.535], [7.364, 7.682, 6.202], [7.902, 3.769, 6.387], [7.904, 7.202, 10.414], [2.905, 2.058, 10.129], [0.332, 0.782, 6.277], [10.494, 8.426, 7.567], [4.158, 2.137, 9.127], [10.331, 9.633, 8.656], [9.469, 2.91, 8.383], [8.877, 4.985, 9.85], [4.723, 3.605, 8.983], [4.445, 6.232, 9.171], [5.284, 0.981, 9.441], [10.488, 4.592, 6.679], [1.016, 7.548, 5.268], [9.982, 3.82, 9.671], [3.54, 8.05, 5.896], [9.413, 3.357, 6.822], [6.385, 9.234, 14.016], [1.594, 5.064, 16.784], [0.295, 0.471, 7.881], [10.294, 3.13, 11.036], [10.304, 8.426, 5.937], [5.047, 9.173, 12.986], [1.853, 0.997, 5.842], [1.028, 9.745, 11.6], [7.789, 8.926, 13.155], [2.561, 1.809, 11.665], [6.274, 5.047, 10.776], [2.887, 5.63, 15.895], [9.912, 2.078, 5.955], [6.963, 6.157, 5.899], [3.101, 7.228, 15.718], [0.837, 4.669, 9.142], [3.625, 4.202, 6.0], [1.872, 6.428, 7.399], [0.835, 9.429, 9.991], [7.704, 8.336, 9.317], [4.034, 9.396, 10.396], [5.447, 5.047, 9.353], [9.606, 1.893, 18.84], [3.558, 1.579, 7.769], [3.666, 2.724, 5.31], [6.663, 0.114, 14.799], [5.149, 9.87, 9.299], [2.41, 9.061, 12.27], [4.324, 0.111, 5.695], [2.386, 6.914, 5.916], [5.187, 4.408, 6.368], [7.48, 7.823, 7.802], [9.352, 8.578, 13.693], [4.714, 9.126, 6.24], [2.556, 3.998, 7.224], [10.228, 9.205, 12.407], [7.803, 5.608, 10.899], [2.022, 3.722, 13.859], [3.775, 0.847, 12.244], [6.7, 4.818, 6.745], [1.29, 4.928, 7.635], [8.356, 5.409, 12.382], [8.875, 9.494, 9.308], [6.34, 5.717, 22.702], [1.089, 8.471, 20.941], [1.139, 6.026, 18.588], [1.081, 5.744, 20.75], [2.69, 9.9, 15.388], [2.825, 5.058, 14.372], [1.315, 2.361, 17.732], [4.593, 8.473, 20.93], [4.592, 0.498, 20.744], [6.34, 0.467, 22.697], [10.439, 1.769, 15.737], [2.837, 5.719, 22.696], [9.842, 9.591, 21.239], [8.088, 1.754, 22.334], [8.471, 4.679, 16.851], [8.088, 7.003, 22.331], [0.839, 0.746, 18.8], [8.27, 7.344, 16.881], [2.835, 4.638, 19.167], [4.589, 1.756, 22.328], [4.588, 3.222, 20.939], [2.002, 1.167, 15.987], [6.353, 4.606, 18.978], [9.839, 8.156, 22.766], [6.16, 8.094, 15.14], [9.785, 8.603, 17.431], [6.337, 8.158, 22.753], [6.511, 8.565, 17.057], [4.589, 7.008, 22.323], [9.601, 9.454, 15.056], [6.337, 2.908, 22.763], [8.137, 2.03, 16.801], [1.085, 3.219, 20.938], [9.836, 5.714, 22.702], [8.095, 8.468, 20.941], [8.657, 0.784, 15.136], [9.834, 4.338, 21.232], [9.836, 2.906, 22.759], [6.204, 7.015, 18.28], [9.774, 7.106, 18.884], [8.144, 5.882, 18.453], [2.836, 4.339, 21.232], [0.936, 7.553, 17.134], [2.843, 8.158, 22.753], [4.602, 0.395, 18.58], [9.843, 0.466, 22.71], [9.864, 3.141, 17.239], [4.161, 5.066, 16.797], [2.837, 2.907, 22.758], [2.842, 9.591, 21.228], [8.095, 0.492, 20.753], [4.59, 5.743, 20.746], [9.778, 9.836, 19.112], [1.088, 1.755, 22.33], [2.844, 0.467, 22.695], [2.513, 3.245, 12.373], [3.636, 1.511, 17.254], [6.421, 9.776, 19.08], [4.536, 5.838, 18.667], [6.339, 4.34, 21.233], [8.086, 3.215, 20.939], [1.086, 7.005, 22.33], [10.015, 4.573, 18.916], [4.631, 9.313, 17.296], [8.087, 5.742, 20.75], [2.632, 8.71, 17.075], [0.928, 10.097, 17.174], [2.723, 10.041, 19.063], [1.085, 0.496, 20.75], [6.142, 1.766, 18.528], [6.346, 9.591, 21.228], [7.885, 0.777, 18.628], [8.674, 6.113, 15.305], [8.414, 0.121, 12.019], [2.585, 2.544, 14.794], [8.781, 1.317, 13.342], [9.718, 7.082, 14.047], [9.871, 2.677, 12.734], [2.794, 3.497, 17.672], [6.186, 3.317, 16.856], [8.085, 9.938, 17.109], [3.141, 8.447, 14.27], [3.068, 7.232, 9.022], [3.003, 7.168, 18.561], [0.035, 5.668, 12.345]]}, "structure_after_r2SCAN": {"cell_angstrom": [10.5, 10.5, 28.0], "elements": "O O Si O O O O Si O O O Si O O O Si O Si Si O O O O O O O Si O Si Si O O O Si O O Si O Si O Si O O O O Si O O Si O Si O O O O Si O O Si O O Si Si O O Si Si O Si Si O O O O Hf O O O O O O O O O Hf Hf O Hf Hf O O Hf O Hf O O O Hf O Hf Hf O O O O O O Hf Hf O O O Hf Hf O O Hf O Hf O O Hf O O O Hf O O O O Hf Hf O Hf O O O Hf O O O O Hf Hf Li Li O O O Li Li Pb O Li Li O Pb", "tags": "1000100110000110010010110010011010101111100110011111001110000100111100112212111222122212111221121121212122212211121212112222122111122211211121211111111111111", "positions_angstrom": [[6.478, 9.266, 9.866], [10.329, 9.98, 5.459], [3.38, 1.358, 6.162], [6.757, 5.049, 8.356], [1.103, 0.806, 11.775], [6.169, 8.656, 5.659], [4.841, 9.188, 7.841], [3.755, 9.711, 11.916], [0.22, 3.947, 13.731], [3.032, 5.545, 5.234], [8.821, 7.913, 5.535], [7.364, 7.682, 6.202], [7.902, 3.769, 6.387], [7.9, 7.22, 10.404], [2.836, 2.058, 10.09], [0.332, 0.782, 6.277], [10.494, 8.426, 7.567], [4.129, 2.143, 9.134], [10.331, 9.633, 8.656], [9.469, 2.91, 8.383], [8.869, 5.009, 9.816], [4.723, 3.605, 8.983], [4.421, 6.234, 9.116], [5.232, 0.97, 9.483], [10.488, 4.592, 6.679], [1.016, 7.548, 5.268], [9.969, 3.831, 9.656], [3.54, 8.05, 5.896], [9.413, 3.357, 6.822], [6.184, 9.121, 13.93], [1.278, 4.99, 16.68], [0.295, 0.471, 7.881], [10.248, 3.12, 11.014], [10.304, 8.426, 5.937], [4.88, 9.092, 12.898], [1.853, 0.997, 5.842], [0.898, 9.705, 11.584], [7.61, 8.839, 13.089], [2.43, 1.771, 11.606], [6.242, 5.084, 10.752], [2.584, 5.547, 15.814], [9.912, 2.078, 5.955], [6.963, 6.157, 5.899], [2.792, 7.145, 15.639], [0.833, 4.669, 9.142], [3.625, 4.202, 6.0], [1.872, 6.428, 7.399], [0.795, 9.376, 9.982], [7.688, 8.358, 9.308], [3.95, 9.352, 10.338], [5.427, 5.06, 9.328], [9.266, 1.788, 18.748], [3.558, 1.579, 7.769], [3.666, 2.724, 5.31], [6.413, -0.003, 14.731], [5.11, 9.86, 9.302], [2.273, 9.008, 12.222], [4.324, 0.111, 5.695], [2.386, 6.914, 5.916], [5.187, 4.408, 6.368], [7.48, 7.823, 7.802], [9.175, 8.534, 13.635], [4.714, 9.126, 6.24], [2.556, 3.998, 7.224], [10.074, 9.187, 12.374], [7.776, 5.618, 10.855], [1.796, 3.652, 13.775], [3.629, 0.794, 12.192], [6.7, 4.818, 6.745], [1.29, 4.928, 7.635], [8.306, 5.357, 12.336], [8.851, 9.525, 9.282], [5.995, 5.626, 22.606], [0.745, 8.38, 20.845], [0.814, 5.925, 18.495], [0.736, 5.652, 20.654], [2.359, 9.807, 15.29], [2.586, 4.982, 14.295], [0.985, 2.269, 17.657], [4.248, 8.382, 20.834], [4.247, 0.407, 20.649], [5.995, 0.376, 22.601], [10.13, 1.722, 15.644], [2.492, 5.627, 22.6], [9.497, 9.5, 21.143], [7.743, 1.663, 22.238], [8.153, 4.591, 16.757], [7.744, 6.912, 22.236], [0.503, 0.65, 18.706], [7.949, 7.248, 16.785], [2.5, 4.54, 19.072], [4.245, 1.665, 22.232], [4.243, 3.13, 20.843], [1.676, 1.078, 15.899], [6.017, 4.512, 18.884], [9.494, 8.065, 22.67], [5.909, 7.969, 15.028], [9.46, 8.503, 17.355], [5.992, 8.067, 22.657], [6.196, 8.475, 16.944], [4.244, 6.917, 22.227], [9.351, 9.415, 15.0], [5.992, 2.817, 22.667], [7.809, 1.944, 16.698], [0.74, 3.128, 20.842], [9.492, 5.623, 22.606], [7.75, 8.377, 20.845], [8.374, 0.724, 15.031], [9.49, 4.247, 21.136], [9.491, 2.815, 22.663], [5.868, 6.923, 18.166], [9.429, 7.005, 18.798], [7.801, 5.788, 18.34], [2.491, 4.248, 21.136], [0.618, 7.464, 17.08], [2.498, 8.066, 22.657], [4.265, 0.284, 18.479], [9.498, 0.374, 22.615], [9.532, 3.048, 17.166], [3.842, 4.967, 16.721], [2.492, 2.816, 22.663], [2.498, 9.499, 21.132], [7.75, 0.401, 20.658], [4.246, 5.652, 20.65], [9.448, 9.741, 19.03], [0.743, 1.663, 22.235], [2.499, 0.375, 22.599], [2.374, 3.198, 12.323], [3.297, 1.403, 17.165], [6.085, 9.679, 18.985], [4.207, 5.747, 18.577], [5.994, 4.248, 21.137], [7.741, 3.124, 20.843], [0.741, 6.914, 22.234], [9.681, 4.474, 18.832], [4.308, 9.214, 17.186], [7.742, 5.651, 20.654], [2.3, 8.623, 16.971], [0.595, 10.012, 17.08], [2.384, 9.946, 18.97], [0.74, 0.405, 20.654], [5.798, 1.657, 18.411], [6.001, 9.5, 21.132], [7.546, 0.686, 18.527], [8.436, 6.022, 15.185], [8.205, 0.046, 11.91], [2.279, 2.463, 14.732], [8.526, 1.258, 13.241], [9.568, 7.05, 14.002], [9.593, 2.687, 12.662], [2.477, 3.389, 17.579], [5.832, 3.207, 16.719], [7.768, 9.84, 17.026], [2.899, 8.366, 14.183], [3.021, 7.212, 9.023], [2.685, 7.074, 18.47], [-0.038, 5.676, 12.305]]}, "run_times": ["melt and quench of 2 cells with the learned potential PET-MAD, 64 runs (157 atoms): 3,296 to 5,521 s each on 4 vCPUs (AMD EPYC, Intel Xeon).", "r²SCAN relaxation, 126 runs (157 atoms): 100 to 691 s each on 16 vCPUs (AMD EPYC, Intel Xeon).", "HSE06 single point, 4 runs (157 atoms): 333 to 671 s each on 16 vCPUs (AMD EPYC, Intel Xeon)."]}